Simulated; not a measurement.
{"material": "monolayer GaS on VSe₂", "family": "contacts to monolayer semiconductors", "design": {"channel": "GaS", "contact": "VSe2", "face": null}, "system": "monolayer GaS on VSe₂", "channel": "GaS", "contact": "VSe₂", "contact_structure": "1T", "contact_face": "(0001)", "method": "One unstrained sheet on a slab of the contact, relaxed in r²SCAN+rVV10 by our DFT code, with 0.1 eV of Gaussian smearing, from a structure that the learned potential PET-MAD had chosen and relaxed. The free sheet's HSE06 band edges, with spin–orbit shifts from r²SCAN in VASP, are placed by the electrostatic potential at the sheet's innermost atoms. The values are the cells' weighted mean.", "check_against_measurements": {"summary": "Against published spectra of 18 monolayers on clean conductors (such as those of Bruix et al.), hole barriers were 0.20 eV off (root mean square, and 0.64 at worst), and the change from one channel to another 0.13 eV off, while three monolayer transistors' electron barriers (Xing et al. and Liu et al.) were 0.16 to 0.63 eV under the calculated ones. The change from one contact to another is much less sure: in those spectra it was 0.23 eV off, no better than predicting no change (0.20), and in devices, mostly of thicker flakes that were calculated as one sheet, it was 0.34 eV off against 0.42, a gain that rests on one laboratory's series, with only 5 of 14 large calculated changes measured at half their size or more. One more measured contact gave no result, as its relaxation didn't settle. A later comparison, with one spectrum each of MoSSe, WSSe, PtTe₂, phosphorene, arsenene and PbI₂ (such as that of Sakano et al.), was worse: their hole barriers were 0.38 eV off (0.73 for phosphorene), and a change of channel 0.41 eV, against 0.73 for predicting none. Beyond those, only the dichalcogenides of Mo and W, PtSe₂, InSe and GaSe were compared. The other properties, the metallic compounds and most of the other contacts weren't.", "properties": {"electron barrier": {"bar": "missed, with an error of 0.23 eV in a change of contact in spectra, against 0.20 for predicting no change, though it met the bar in devices and, over all the spectra, for a change of channel", "least_change_taken_as_resolved": "0.45 eV"}, "hole barrier": {"bar": "missed, with an error of 0.23 eV in a change of contact in spectra, against 0.20 for predicting no change, though it met the bar in devices and, over all the spectra, for a change of channel", "least_change_taken_as_resolved": "0.45 eV"}}, "failed": {"a barrier's change between two contacts, against spectra": "an error in a change of 0.23 eV, against a bar of 0.40 and 0.20 for predicting no change, though it beat that against devices"}}, "limits": "This is an ideal, clean and static contact to an undoped sheet, unlike a metal that is evaporated straight onto one. The free sheet's edges are moved rigidly, which leaves out the contact's screening of the gap and the mixing of their states. Barriers read from transistors can be far lower. Only pure Fe, Co and Ni have spin, and no charge density wave is looked for, though a contact's free top layer can relax into one. The sheet can shift one thin slab's work function by up to about 0.3 eV.", "definitions": "The electron barrier is the sheet's conduction edge less the Fermi level, and the hole barrier the Fermi level less its valence edge. The spacing is between the two facing planes of atoms. The work of separation parts the two without letting either relax.", "free_sheet": {"structure": "GaSe type", "lattice_A": [3.576, 3.576], "ionisation_energy_eV": 6.808, "electron_affinity_eV": 3.534}, "values": {"electron_barrier_eV": 1.582, "hole_barrier_eV": 1.692, "work_function_of_slab_underside_eV": 5.23, "vacuum_level_change_on_adding_sheet_eV": -0.109, "rigid_work_of_separation_J_per_m2": 0.241, "spacing_between_outer_planes_A": 3.496}, "cells": [{"contact_thickness": "2 layers", "contact_strains": [0.031, 0.031], "area_A2": 132.89, "weight": 0.329, "values": {"electron_barrier_eV": 1.664, "hole_barrier_eV": 1.611, "work_function_of_slab_underside_eV": 5.338, "vacuum_level_change_on_adding_sheet_eV": -0.137, "rigid_work_of_separation_J_per_m2": 0.239, "spacing_between_outer_planes_A": 3.461}, "largest_force_eV_per_A": 0.034, "structure_from_learned_potential": {"cell_A": [[0.0, 12.387, 0.0], [-10.728, -6.194, 0.0], [0.0, 0.0, 31.213]], "symbols": ["Ga", "Ga", "S", "S", "Ga", "Ga", "S", "S", "Ga", "Ga", "S", "S", "Ga", "Ga", "S", "S", "Ga", "Ga", "S", "S", "Ga", "Ga", "S", "S", "Ga", "Ga", "S", "S", "Ga", "Ga", "S", "S", "Ga", "Ga", "S", "S", "Ga", "Ga", "S", "S", "Ga", "Ga", "S", "S", "Ga", "Ga", "S", "S", "Se", "Se", "Se", "Se", "Se", "Se", "Se", "Se", "Se", "Se", "Se", "Se", "Se", "V", "V", "V", "V", "V", "V", "V", "V", "V", "V", "V", "V", "V", "Se", "Se", "Se", "Se", "Se", "Se", "Se", "Se", "Se", "Se", "Se", "Se", "Se", "Se", "Se", "Se", "Se", "Se", "Se", "Se", "Se", "Se", "Se", "Se", "Se", "Se", "V", "V", "V", "V", "V", "V", "V", "V", "V", "V", "V", "V", "V", "Se", "Se", "Se", "Se", "Se", "Se", "Se", "Se", "Se", "Se", "Se", "Se", "Se"], "positions_A": [[-13.106, 3.039, 23.122], [-13.107, 3.048, 20.672], [-13.109, 5.103, 24.206], [-13.112, 5.115, 19.588], [-9.536, 3.037, 23.123], [-9.544, 3.038, 20.672], [-9.534, 5.102, 24.206], [-9.533, 5.099, 19.583], [-11.32, 6.131, 23.122], [-11.319, 6.133, 20.67], [-11.328, 8.199, 24.2], [-11.316, 8.193, 19.585], [-13.109, 9.23, 23.106], [-13.111, 9.234, 20.652], [-13.112, 11.294, 24.192], [-13.111, 11.296, 19.564], [-7.745, 6.131, 23.123], [-7.744, 6.124, 20.674], [-7.746, 8.196, 24.211], [-7.738, 8.197, 19.613], [-9.534, 9.227, 23.131], [-9.537, 9.223, 20.683], [-9.541, 11.296, 24.207], [-9.54, 11.286, 19.609], [-11.324, 12.328, 23.116], [-11.335, 12.331, 20.663], [-11.323, 14.39, 24.204], [-11.33, 14.397, 19.58], [-4.167, 6.133, 23.108], [-4.168, 6.134, 20.654], [-4.165, 8.194, 24.201], [-4.168, 8.214, 19.596], [-5.956, 9.23, 23.136], [-5.954, 9.234, 20.689], [-5.956, 11.299, 24.213], [-5.967, 11.304, 19.623], [-7.748, 12.329, 23.136], [-7.759, 12.333, 20.69], [-7.746, 14.398, 24.207], [-7.762, 14.387, 19.593], [-4.168, 12.328, 23.126], [-4.167, 12.339, 20.676], [-4.17, 14.399, 24.195], [-4.18, 14.396, 19.58], [-5.96, 15.425, 23.114], [-5.966, 15.427, 20.662], [-5.953, 17.49, 24.196], [-5.959, 17.491, 19.576], [-0.009, -0.001, 16.177], [-0.826, 3.34, 16.164], [-3.303, 0.937, 16.165], [-5.78, -1.446, 16.133], [-8.264, -3.805, 16.14], [-1.654, 6.666, 16.172], [-4.134, 4.28, 16.17], [-6.594, 1.894, 16.158], [-9.068, -0.475, 16.145], [-2.486, 9.987, 16.17], [-4.972, 7.612, 16.151], [-7.438, 5.239, 16.168], [-9.899, 2.852, 16.178], [-1.376, 1.422, 14.655], [-2.211, 4.761, 14.658], [-4.671, 2.37, 14.648], [-7.15, -0.004, 14.628], [-9.639, -2.38, 14.633], [-3.035, 8.087, 14.65], [-5.513, 5.698, 14.646], [-7.982, 3.324, 14.655], [-10.462, 0.955, 14.652], [-3.844, -0.967, 14.641], [-6.336, -3.349, 14.624], [-8.816, 6.656, 14.649], [-0.554, 10.471, 14.666], [-1.919, -0.488, 13.145], [-2.748, 2.851, 13.144], [-5.218, 0.468, 13.131], [-7.706, -1.912, 13.121], [-10.185, -4.298, 13.138], [-3.579, 6.182, 13.142], [-6.053, 3.799, 13.141], [-8.529, 1.428, 13.136], [-0.282, 5.241, 13.138], [-4.397, 9.515, 13.13], [-6.885, 7.129, 13.132], [-9.358, 4.753, 13.148], [-1.101, 8.57, 13.146], [0.0, 0.0, 10.029], [-0.825, 3.335, 10.029], [-3.301, 0.953, 10.029], [-5.776, -1.429, 10.029], [-8.252, -3.812, 10.029], [-1.65, 6.67, 10.029], [-4.126, 4.288, 10.029], [-6.602, 1.906, 10.029], [-9.077, -0.476, 10.029], [-2.476, 10.005, 10.029], [-4.951, 7.623, 10.029], [-7.427, 5.241, 10.029], [-9.903, 2.859, 10.029], [-1.375, 1.429, 8.52], [-2.201, 4.764, 8.52], [-4.676, 2.382, 8.52], [-7.152, 0.0, 8.52], [-9.628, -2.382, 8.52], [-3.026, 8.099, 8.52], [-5.501, 5.717, 8.52], [-7.977, 3.335, 8.52], [-10.453, 0.953, 8.52], [-3.851, -0.953, 8.52], [-6.327, -3.335, 8.52], [-8.802, 6.67, 8.52], [-0.55, 10.482, 8.52], [-1.926, -0.476, 7.0], [-2.751, 2.859, 7.0], [-5.226, 0.476, 7.0], [-7.702, -1.906, 7.0], [-10.178, -4.288, 7.0], [-3.576, 6.194, 7.0], [-6.052, 3.812, 7.0], [-8.527, 1.429, 7.0], [-0.275, 5.241, 7.0], [-4.401, 9.529, 7.0], [-6.877, 7.147, 7.0], [-9.352, 4.764, 7.0], [-1.1, 8.576, 7.0]]}, "structure_after_dft": {"cell_A": [[0.0, 12.387, 0.0], [-10.728, -6.194, 0.0], [0.0, 0.0, 31.213]], "symbols": ["Ga", "Ga", "S", "S", "Ga", "Ga", "S", "S", "Ga", "Ga", "S", "S", "Ga", "Ga", "S", "S", "Ga", "Ga", "S", "S", "Ga", "Ga", "S", "S", "Ga", "Ga", "S", "S", "Ga", "Ga", "S", "S", "Ga", "Ga", "S", "S", "Ga", "Ga", "S", "S", "Ga", "Ga", "S", "S", "Ga", "Ga", "S", "S", "Se", "Se", "Se", "Se", "Se", "Se", "Se", "Se", "Se", "Se", "Se", "Se", "Se", "V", "V", "V", "V", "V", "V", "V", "V", "V", "V", "V", "V", "V", "Se", "Se", "Se", "Se", "Se", "Se", "Se", "Se", "Se", "Se", "Se", "Se", "Se", "Se", "Se", "Se", "Se", "Se", "Se", "Se", "Se", "Se", "Se", "Se", "Se", "Se", "V", "V", "V", "V", "V", "V", "V", "V", "V", "V", "V", "V", "V", "Se", "Se", "Se", "Se", "Se", "Se", "Se", "Se", "Se", "Se", "Se", "Se", "Se"], "positions_A": [[-13.104, 3.042, 23.114], [-13.103, 3.047, 20.677], [-13.107, 5.105, 24.191], [-13.109, 5.112, 19.6], [-9.536, 3.039, 23.114], [-9.54, 3.039, 20.675], [-9.533, 5.102, 24.192], [-9.53, 5.099, 19.594], [-11.318, 6.133, 23.112], [-11.316, 6.133, 20.674], [-11.327, 8.197, 24.188], [-11.317, 8.192, 19.595], [-13.109, 9.23, 23.104], [-13.109, 9.229, 20.663], [-13.11, 11.293, 24.182], [-13.108, 11.295, 19.591], [-7.744, 6.13, 23.115], [-7.742, 6.125, 20.678], [-7.745, 8.195, 24.191], [-7.735, 8.196, 19.625], [-9.535, 9.227, 23.12], [-9.537, 9.223, 20.685], [-9.539, 11.294, 24.191], [-9.538, 11.286, 19.617], [-11.323, 12.33, 23.112], [-11.328, 12.331, 20.674], [-11.321, 14.392, 24.191], [-11.325, 14.394, 19.594], [-4.167, 6.136, 23.107], [-4.166, 6.136, 20.668], [-4.162, 8.197, 24.19], [-4.162, 8.211, 19.609], [-5.953, 9.232, 23.126], [-5.95, 9.234, 20.694], [-5.956, 11.3, 24.192], [-5.963, 11.302, 19.63], [-7.75, 12.331, 23.124], [-7.756, 12.333, 20.69], [-7.746, 14.398, 24.191], [-7.757, 14.391, 19.603], [-4.167, 12.332, 23.117], [-4.166, 12.339, 20.681], [-4.17, 14.399, 24.185], [-4.177, 14.396, 19.593], [-5.96, 15.427, 23.108], [-5.962, 15.428, 20.669], [-5.953, 17.49, 24.186], [-5.954, 17.492, 19.593], [-0.006, -0.001, 16.159], [-0.827, 3.346, 16.143], [-3.292, 0.94, 16.146], [-5.773, -1.444, 16.114], [-8.265, -3.807, 16.121], [-1.656, 6.668, 16.151], [-4.128, 4.279, 16.151], [-6.586, 1.895, 16.141], [-9.07, -0.469, 16.126], [-2.48, 9.987, 16.152], [-4.969, 7.607, 16.132], [-7.436, 5.234, 16.152], [-9.898, 2.855, 16.163], [-1.356, 1.429, 14.628], [-2.211, 4.774, 14.62], [-4.658, 2.368, 14.622], [-7.143, 0.001, 14.613], [-9.637, -2.367, 14.615], [-3.04, 8.096, 14.625], [-5.519, 5.69, 14.624], [-7.983, 3.318, 14.631], [-10.468, 0.971, 14.629], [-3.827, -0.963, 14.621], [-6.337, -3.35, 14.61], [-8.813, 6.651, 14.626], [-0.547, 10.476, 14.637], [-1.915, -0.481, 13.116], [-2.746, 2.856, 13.115], [-5.214, 0.471, 13.108], [-7.706, -1.907, 13.102], [-10.181, -4.291, 13.112], [-3.586, 6.187, 13.114], [-6.054, 3.797, 13.116], [-8.532, 1.43, 13.113], [-0.284, 5.25, 13.111], [-4.4, 9.52, 13.107], [-6.887, 7.129, 13.109], [-9.357, 4.753, 13.118], [-1.106, 8.577, 13.117], [0.0, 0.0, 10.053], [-0.825, 3.335, 10.053], [-3.301, 0.953, 10.053], [-5.776, -1.429, 10.053], [-8.252, -3.812, 10.053], [-1.65, 6.67, 10.053], [-4.126, 4.288, 10.053], [-6.602, 1.906, 10.053], [-9.077, -0.476, 10.053], [-2.476, 10.005, 10.053], [-4.951, 7.623, 10.053], [-7.427, 5.241, 10.053], [-9.903, 2.859, 10.053], [-1.375, 1.429, 8.545], [-2.201, 4.764, 8.545], [-4.676, 2.382, 8.545], [-7.152, 0.0, 8.545], [-9.628, -2.382, 8.545], [-3.026, 8.099, 8.545], [-5.501, 5.717, 8.545], [-7.977, 3.335, 8.545], [-10.453, 0.953, 8.545], [-3.851, -0.953, 8.545], [-6.327, -3.335, 8.545], [-8.802, 6.67, 8.545], [-0.55, 10.482, 8.545], [-1.926, -0.476, 7.023], [-2.751, 2.859, 7.023], [-5.226, 0.476, 7.023], [-7.702, -1.906, 7.023], [-10.178, -4.288, 7.023], [-3.576, 6.194, 7.023], [-6.052, 3.812, 7.023], [-8.527, 1.429, 7.023], [-0.275, 5.241, 7.023], [-4.401, 9.529, 7.023], [-6.877, 7.147, 7.023], [-9.352, 4.764, 7.023], [-1.1, 8.576, 7.023]]}}, {"contact_thickness": "2 layers", "contact_strains": [-0.0152, -0.0152], "area_A2": 177.19, "weight": 0.671, "values": {"electron_barrier_eV": 1.542, "hole_barrier_eV": 1.732, "work_function_of_slab_underside_eV": 5.177, "vacuum_level_change_on_adding_sheet_eV": -0.096, "rigid_work_of_separation_J_per_m2": 0.243, "spacing_between_outer_planes_A": 3.513}, "largest_force_eV_per_A": 0.023, "structure_from_learned_potential": {"cell_A": [[14.304, 0.0, 0.0], [-7.152, 12.387, 0.0], [0.0, 0.0, 31.588]], "symbols": ["Ga", "Ga", "S", "S", "Ga", "Ga", "S", "S", "Ga", "Ga", "S", "S", "Ga", "Ga", "S", "S", "Ga", "Ga", "S", "S", "Ga", "Ga", "S", "S", "Ga", "Ga", "S", "S", "Ga", "Ga", "S", "S", "Ga", "Ga", "S", "S", "Ga", "Ga", "S", "S", "Ga", "Ga", "S", "S", "Ga", "Ga", "S", "S", "Ga", "Ga", "S", "S", "Ga", "Ga", "S", "S", "Ga", "Ga", "S", "S", "Ga", "Ga", "S", "S", "Se", "Se", "Se", "Se", "Se", "Se", "Se", "Se", "Se", "Se", "Se", "Se", "Se", "Se", "Se", "Se", "Se", "Se", "Se", "V", "V", "V", "V", "V", "V", "V", "V", "V", "V", "V", "V", "V", "V", "V", "V", "V", "V", "V", "Se", "Se", "Se", "Se", "Se", "Se", "Se", "Se", "Se", "Se", "Se", "Se", "Se", "Se", "Se", "Se", "Se", "Se", "Se", "Se", "Se", "Se", "Se", "Se", "Se", "Se", "Se", "Se", "Se", "Se", "Se", "Se", "Se", "Se", "Se", "Se", "Se", "Se", "V", "V", "V", "V", "V", "V", "V", "V", "V", "V", "V", "V", "V", "V", "V", "V", "V", "V", "V", "Se", "Se", "Se", "Se", "Se", "Se", "Se", "Se", "Se", "Se", "Se", "Se", "Se", "Se", "Se", "Se", "Se", "Se", "Se"], "positions_A": [[9.161, 2.19, 23.503], [9.152, 2.194, 21.054], [9.166, 4.253, 24.588], [9.162, 4.255, 19.963], [7.384, 5.287, 23.503], [7.384, 5.293, 21.056], [7.377, 7.351, 24.584], [7.373, 7.349, 19.956], [5.592, 8.379, 23.498], [5.588, 8.38, 21.046], [5.591, 10.444, 24.579], [5.595, 10.448, 19.967], [3.803, 11.471, 23.5], [3.801, 11.468, 21.052], [3.802, 13.543, 24.571], [3.793, 13.542, 19.996], [12.746, 2.19, 23.498], [12.744, 2.196, 21.049], [12.744, 4.253, 24.583], [12.735, 4.257, 19.956], [10.955, 5.278, 23.503], [10.952, 5.276, 21.056], [10.955, 7.35, 24.575], [10.956, 7.344, 19.987], [9.164, 8.38, 23.499], [9.158, 8.381, 21.049], [9.166, 10.445, 24.582], [9.16, 10.444, 19.967], [7.38, 11.478, 23.501], [7.378, 11.482, 21.052], [7.377, 13.543, 24.582], [7.376, 13.548, 19.967], [16.319, 2.183, 23.502], [16.317, 2.184, 21.054], [16.315, 4.252, 24.577], [16.312, 4.244, 19.969], [14.528, 5.283, 23.496], [14.523, 5.286, 21.043], [14.53, 7.348, 24.58], [14.531, 7.355, 19.964], [12.746, 8.381, 23.499], [12.746, 8.386, 21.051], [12.743, 10.448, 24.576], [12.734, 10.456, 19.977], [10.952, 11.479, 23.502], [10.945, 11.482, 21.054], [10.955, 13.544, 24.584], [10.951, 13.542, 19.962], [19.895, 2.182, 23.499], [19.892, 2.181, 21.048], [19.893, 4.252, 24.572], [19.895, 4.259, 19.994], [18.102, 5.285, 23.499], [18.094, 5.288, 21.052], [18.107, 7.35, 24.58], [18.095, 7.351, 19.969], [16.318, 8.382, 23.503], [16.314, 8.385, 21.056], [16.317, 10.447, 24.583], [16.318, 10.444, 19.962], [14.533, 11.48, 23.498], [14.533, 11.484, 21.047], [14.529, 13.542, 24.584], [14.528, 13.544, 19.955], [-4.13, 11.088, 16.505], [-3.767, 7.832, 16.494], [-1.123, 9.77, 16.498], [1.508, 11.741, 16.508], [-0.757, 6.516, 16.51], [1.886, 8.476, 16.512], [4.509, 10.434, 16.502], [-0.369, 3.257, 16.513], [2.268, 5.226, 16.504], [4.905, 7.17, 16.504], [7.53, 9.131, 16.512], [0.0, -0.008, 16.504], [2.632, 1.961, 16.51], [5.269, 3.907, 16.491], [7.908, 5.864, 16.509], [5.647, 0.65, 16.513], [8.286, 2.609, 16.51], [10.919, 4.566, 16.511], [11.302, 1.306, 16.489], [-3.009, 9.564, 14.922], [-2.635, 6.302, 14.929], [0.005, 8.25, 14.929], [2.631, 10.213, 14.929], [0.378, 4.997, 14.936], [3.018, 6.958, 14.929], [5.65, 8.912, 14.932], [0.753, 1.736, 14.933], [3.385, 3.695, 14.925], [6.027, 5.647, 14.925], [8.653, 7.606, 14.93], [-6.018, 10.862, 14.932], [3.767, 0.438, 14.932], [6.403, 2.384, 14.93], [9.038, 4.345, 14.933], [-0.376, 11.518, 14.933], [9.412, 1.086, 14.927], [12.051, 3.046, 14.929], [5.272, 12.167, 14.922], [-2.255, 11.304, 13.36], [-1.879, 8.039, 13.358], [0.753, 9.995, 13.362], [3.388, 11.952, 13.357], [1.134, 6.734, 13.363], [3.768, 8.695, 13.362], [6.404, 10.647, 13.359], [1.505, 3.476, 13.362], [4.143, 5.434, 13.358], [6.776, 7.39, 13.359], [-4.892, 9.344, 13.359], [1.885, 0.217, 13.364], [4.52, 2.173, 13.36], [7.157, 4.126, 13.361], [9.787, 6.085, 13.362], [7.531, 0.867, 13.36], [10.167, 2.827, 13.361], [-1.501, 4.783, 13.362], [13.178, 1.522, 13.359], [-4.14, 11.083, 10.145], [-3.764, 7.824, 10.145], [-1.129, 9.78, 10.145], [1.506, 11.735, 10.145], [-0.753, 6.52, 10.145], [1.882, 8.476, 10.145], [4.517, 10.432, 10.145], [-0.376, 3.26, 10.145], [2.258, 5.216, 10.145], [4.893, 7.172, 10.145], [7.528, 9.128, 10.145], [0.0, 0.0, 10.145], [2.635, 1.956, 10.145], [5.27, 3.912, 10.145], [7.905, 5.868, 10.145], [5.646, 0.652, 10.145], [8.281, 2.608, 10.145], [10.916, 4.564, 10.145], [11.292, 1.304, 10.145], [-3.011, 9.562, 8.575], [-2.635, 6.302, 8.575], [0.0, 8.258, 8.575], [2.635, 10.214, 8.575], [0.376, 4.998, 8.575], [3.011, 6.954, 8.575], [5.646, 8.91, 8.575], [0.753, 1.739, 8.575], [3.388, 3.694, 8.575], [6.023, 5.65, 8.575], [8.658, 7.606, 8.575], [-6.023, 10.866, 8.575], [3.764, 0.435, 8.575], [6.399, 2.39, 8.575], [9.034, 4.346, 8.575], [-0.376, 11.518, 8.575], [9.41, 1.087, 8.575], [12.045, 3.042, 8.575], [5.27, 12.17, 8.575], [-2.258, 11.301, 7.0], [-1.882, 8.041, 7.0], [0.753, 9.997, 7.0], [3.388, 11.953, 7.0], [1.129, 6.737, 7.0], [3.764, 8.693, 7.0], [6.399, 10.649, 7.0], [1.506, 3.477, 7.0], [4.14, 5.433, 7.0], [6.775, 7.389, 7.0], [-4.893, 9.345, 7.0], [1.882, 0.217, 7.0], [4.517, 2.173, 7.0], [7.152, 4.129, 7.0], [9.787, 6.085, 7.0], [7.528, 0.869, 7.0], [10.163, 2.825, 7.0], [-1.506, 4.781, 7.0], [13.174, 1.521, 7.0]]}, "structure_after_dft": {"cell_A": [[14.304, 0.0, 0.0], [-7.152, 12.387, 0.0], [0.0, 0.0, 31.588]], "symbols": ["Ga", "Ga", "S", "S", "Ga", "Ga", "S", "S", "Ga", "Ga", "S", "S", "Ga", "Ga", "S", "S", "Ga", "Ga", "S", "S", "Ga", "Ga", "S", "S", "Ga", "Ga", "S", "S", "Ga", "Ga", "S", "S", "Ga", "Ga", "S", "S", "Ga", "Ga", "S", "S", "Ga", "Ga", "S", "S", "Ga", "Ga", "S", "S", "Ga", "Ga", "S", "S", "Ga", "Ga", "S", "S", "Ga", "Ga", "S", "S", "Ga", "Ga", "S", "S", "Se", "Se", "Se", "Se", "Se", "Se", "Se", "Se", "Se", "Se", "Se", "Se", "Se", "Se", "Se", "Se", "Se", "Se", "Se", "V", "V", "V", "V", "V", "V", "V", "V", "V", "V", "V", "V", "V", "V", "V", "V", "V", "V", "V", "Se", "Se", "Se", "Se", "Se", "Se", "Se", "Se", "Se", "Se", "Se", "Se", "Se", "Se", "Se", "Se", "Se", "Se", "Se", "Se", "Se", "Se", "Se", "Se", "Se", "Se", "Se", "Se", "Se", "Se", "Se", "Se", "Se", "Se", "Se", "Se", "Se", "Se", "V", "V", "V", "V", "V", "V", "V", "V", "V", "V", "V", "V", "V", "V", "V", "V", "V", "V", "V", "Se", "Se", "Se", "Se", "Se", "Se", "Se", "Se", "Se", "Se", "Se", "Se", "Se", "Se", "Se", "Se", "Se", "Se", "Se"], "positions_A": [[9.164, 2.196, 23.495], [9.158, 2.197, 21.056], [9.17, 4.255, 24.579], [9.168, 4.256, 19.967], [7.39, 5.29, 23.496], [7.393, 5.294, 21.059], [7.381, 7.354, 24.572], [7.382, 7.352, 19.971], [5.596, 8.385, 23.491], [5.596, 8.384, 21.051], [5.597, 10.449, 24.568], [5.6, 10.451, 19.98], [3.807, 11.477, 23.496], [3.805, 11.472, 21.059], [3.806, 13.548, 24.558], [3.8, 13.544, 20.003], [12.75, 2.197, 23.491], [12.748, 2.199, 21.054], [12.747, 4.258, 24.572], [12.743, 4.259, 19.97], [10.956, 5.282, 23.496], [10.954, 5.277, 21.058], [10.958, 7.351, 24.562], [10.962, 7.347, 20.0], [9.168, 8.386, 23.494], [9.165, 8.383, 21.056], [9.17, 10.45, 24.57], [9.167, 10.448, 19.985], [7.385, 11.486, 23.494], [7.382, 11.485, 21.058], [7.383, 13.549, 24.569], [7.384, 13.552, 19.984], [16.327, 2.19, 23.496], [16.325, 2.189, 21.061], [16.321, 4.256, 24.568], [16.322, 4.25, 19.988], [14.534, 5.29, 23.491], [14.53, 5.29, 21.051], [14.536, 7.352, 24.572], [14.538, 7.358, 19.981], [12.751, 8.386, 23.495], [12.752, 8.385, 21.061], [12.748, 10.453, 24.564], [12.741, 10.454, 19.996], [10.956, 11.486, 23.496], [10.953, 11.486, 21.061], [10.961, 13.547, 24.574], [10.958, 13.545, 19.98], [19.901, 2.186, 23.492], [19.903, 2.185, 21.053], [19.899, 4.256, 24.559], [19.902, 4.261, 20.002], [18.107, 5.292, 23.494], [18.107, 5.293, 21.06], [18.112, 7.355, 24.57], [18.102, 7.355, 19.984], [16.323, 8.388, 23.497], [16.321, 8.388, 21.062], [16.322, 10.451, 24.574], [16.324, 10.443, 19.974], [14.539, 11.484, 23.492], [14.541, 11.487, 21.052], [14.534, 13.545, 24.573], [14.534, 13.545, 19.965], [-4.133, 11.088, 16.469], [-3.767, 7.828, 16.46], [-1.124, 9.772, 16.464], [1.506, 11.739, 16.473], [-0.756, 6.516, 16.474], [1.886, 8.474, 16.478], [4.511, 10.432, 16.468], [-0.372, 3.255, 16.476], [2.264, 5.222, 16.467], [4.902, 7.17, 16.469], [7.53, 9.13, 16.477], [0.002, -0.007, 16.469], [2.632, 1.958, 16.472], [5.268, 3.908, 16.457], [7.907, 5.863, 16.474], [5.646, 0.651, 16.477], [8.285, 2.609, 16.474], [10.917, 4.565, 16.474], [11.299, 1.306, 16.456], [-3.007, 9.565, 14.888], [-2.635, 6.303, 14.892], [0.005, 8.251, 14.892], [2.63, 10.215, 14.892], [0.378, 4.997, 14.896], [3.018, 6.958, 14.892], [5.649, 8.912, 14.895], [0.752, 1.736, 14.892], [3.384, 3.696, 14.889], [6.026, 5.648, 14.89], [8.654, 7.607, 14.893], [-6.017, 10.864, 14.892], [3.767, 0.44, 14.892], [6.403, 2.386, 14.893], [9.037, 4.346, 14.892], [-0.376, 11.518, 14.895], [9.412, 1.088, 14.891], [12.051, 3.048, 14.891], [5.272, 12.167, 14.888], [-2.256, 11.303, 13.327], [-1.879, 8.039, 13.327], [0.752, 9.995, 13.329], [3.387, 11.952, 13.327], [1.133, 6.734, 13.329], [3.766, 8.695, 13.328], [6.402, 10.646, 13.327], [1.504, 3.476, 13.327], [4.142, 5.434, 13.326], [6.776, 7.389, 13.328], [-4.892, 9.344, 13.327], [1.884, 0.216, 13.328], [4.518, 2.173, 13.327], [7.155, 4.126, 13.327], [9.786, 6.085, 13.328], [7.53, 0.868, 13.328], [10.166, 2.826, 13.327], [-1.503, 4.782, 13.328], [13.176, 1.521, 13.326], [-4.14, 11.083, 10.178], [-3.764, 7.824, 10.178], [-1.129, 9.78, 10.178], [1.506, 11.735, 10.178], [-0.753, 6.52, 10.178], [1.882, 8.476, 10.178], [4.517, 10.432, 10.178], [-0.376, 3.26, 10.178], [2.258, 5.216, 10.178], [4.893, 7.172, 10.178], [7.528, 9.128, 10.178], [0.0, 0.0, 10.178], [2.635, 1.956, 10.178], [5.27, 3.912, 10.178], [7.905, 5.868, 10.178], [5.646, 0.652, 10.178], [8.281, 2.608, 10.178], [10.916, 4.564, 10.178], [11.292, 1.304, 10.178], [-3.011, 9.562, 8.614], [-2.635, 6.302, 8.614], [0.0, 8.258, 8.614], [2.635, 10.214, 8.614], [0.376, 4.998, 8.614], [3.011, 6.954, 8.614], [5.646, 8.91, 8.614], [0.753, 1.739, 8.614], [3.388, 3.694, 8.614], [6.023, 5.65, 8.614], [8.658, 7.606, 8.614], [-6.023, 10.866, 8.614], [3.764, 0.435, 8.614], [6.399, 2.39, 8.614], [9.034, 4.346, 8.614], [-0.376, 11.518, 8.614], [9.41, 1.087, 8.614], [12.045, 3.042, 8.614], [5.27, 12.17, 8.614], [-2.258, 11.301, 7.033], [-1.882, 8.041, 7.033], [0.753, 9.997, 7.033], [3.388, 11.953, 7.033], [1.129, 6.737, 7.033], [3.764, 8.693, 7.033], [6.399, 10.649, 7.033], [1.506, 3.477, 7.033], [4.14, 5.433, 7.033], [6.775, 7.389, 7.033], [-4.893, 9.345, 7.033], [1.882, 0.217, 7.033], [4.517, 2.173, 7.033], [7.152, 4.129, 7.033], [9.787, 6.085, 7.033], [7.528, 0.869, 7.033], [10.163, 2.825, 7.033], [-1.506, 4.781, 7.033], [13.174, 1.521, 7.033]]}}], "run_times": ["starting structure from the learned potential PET-MAD, 2 runs (126 to 178 atoms): 55 to 57 s each on 16 vCPUs (AMD EPYC).", "r²SCAN+rVV10 relaxation in our DFT code, 2 runs (126 to 178 atoms): 415 to 1,392 s each on 60 vCPUs (Intel Xeon).", "r²SCAN+rVV10 single point in our DFT code, 2 runs (126 to 178 atoms): 190 to 402 s each on 60 vCPUs (Intel Xeon).", "r²SCAN+rVV10 single points on the whole and its two parts in our DFT code, 2 runs (126 to 178 atoms): 127 to 409 s each on 60 vCPUs (AMD EPYC, Intel Xeon)."]}